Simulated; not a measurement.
{"formula": "CsBi2", "space_group": "Fd-3m", "property": "sound speeds, the Debye temperature, and rough estimates of the thermal conductivity", "method": {"name": "Christoffel's equation for sound, starting from the crystal as relaxed in r²SCAN+rVV10", "program": "dft", "run_in": "r²SCAN+rVV10", "by_quantity": ["Debye temperature, longitudinal speed of sound, transverse speed of sound: r²SCAN+rVV10, from the elastic constants"], "in_general": "The elastic constants, from strained cells in the ground state's own method, give the speeds and the Debye temperature. Cahill's model gives the conductivity of a glass, and Slack's formula a rough one for the crystal, with no scattering calculated and the anharmonicity guessed from Poisson's ratio. In our test on 51 measured crystals, with r²SCAN's elastic constants, Slack's was typically off by a factor of 2.6, either way. The ground state's own program gives the stresses. Our own scripts fit the elastic constants to them, and apply the published formulas."}, "values": {"longitudinal_sound_speed_of_a_polycrystal_in_km/s": 2.46, "shear_sound_speed_of_a_polycrystal_in_km/s": 1.22, "Debye_mean_of_the_sound_speeds_in_km/s": 1.37, "highest_sound_speed_in_any_direction_in_km/s": 2.55, "lowest_sound_speed_in_any_direction_in_km/s": 1.14, "acoustic_impedance_of_a_polycrystal_in_MRayl": 19.8, "Debye_temperature_from_the_elastic_constants_in_K": 121, "least_lattice_thermal_conductivity_at_300_K_by_Cahill's_model_in_W/(m_K)": 0.24, "lattice_thermal_conductivity_at_300_K_by_Slack's_formula_in_W/(m_K)": null}, "structure": {"origin_choice": 2, "cell": {"a": 9.688}, "sites": [["Cs", "8a", 0.125, 0.125, 0.125], ["Bi", "16d", 0.5, 0.5, 0.5]], "relaxed_in": "r²SCAN+rVV10", "starting_structure": "a calculated one from the Materials Project"}, "notes_on_the_results": {"notes": ["Sound, from the elastic constants by the DFT code's r²SCAN+rVV10: in a polycrystal 2.46 km/s lengthwise and 1.22 in shear, from a bulk modulus of 32.6 GPa, a shear modulus of 12.0 GPa and a density of 8.05 g/cm³. Its acoustic impedance is 19.8 MRayl.", "The three waves' speeds in km/s are 2.55, 1.14 and 1.14 along a. Over all directions they range from 1.14 to 2.55.", "Debye temperature: 121 K, from a mean speed of 1.37 km/s, which is over the single crystal's directions and weights the slowest waves most.", "Cahill's model gives 0.24 W/(m K) at 300 K for the conductivity that its lattice would have as a glass, which is roughly the least that it could have.", "In r²SCAN+rVV10 it is a metal, whose electrons carry and scatter heat, so Slack's estimate is left out."]}, "run_times": {"this_calculation": ["r²SCAN+rVV10 relaxation in a fixed cell for the elastic constants, 2 runs (6 atoms, 10×10×10 k-mesh, 3 steps): 38 to 50 s each on 16 vCPUs (AMD EPYC)."]}}